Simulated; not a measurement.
{"formula": "ZrMnSi", "space_group": "Pnma", "property": "Raman spectrum", "method": {"name": "harmonic modes at Γ, from force constants by displacements in r²SCAN", "program": "The DFT code, with our own scripts for the modes and their symmetries", "known_error": "In our tests on 8 metals, half of 23 measured Raman lines were met within 2.1%, but three were 13 to 15% off."}, "notes": ["Only a few kinds of bond are examined in naming a mode's motion, so it may also stretch others.", "The lines' areas aren't calculated.", "Scattering by magnons is left out.", "The k-points can move a metal's low modes far: in our tests a denser mesh raised one by half in one metal, and made a large imaginary one real in another.", "The remaining notes are on the crystal's structure and ground state.", "r²SCAN can give a metal moments that are too large, or that the real one lacks, and can choose the wrong order.", "r²SCAN's large moments on Mn made several metals' volumes over 5% too large in our tests."], "caution": "Some of these results are doubtful; see the notes after them.", "values": {"lines_allowed_by_symmetry": 18, "strongest_line_cm-1": null, "strongest_line_percent_of_area": null, "strongest_line_efficiency_1e-9_per_cm_per_sr": null, "total_efficiency_1e-9_per_cm_per_sr": null, "lines": [{"frequency_cm-1": 121, "symmetry": "Ag", "kinetic_energy_and_motion": "Mn 43%, Zr 39%, Si 18%"}, {"frequency_cm-1": 144, "symmetry": "B1g", "kinetic_energy_and_motion": "Zr 75%"}, {"frequency_cm-1": 153, "symmetry": "Ag", "kinetic_energy_and_motion": "Zr 76%, Si 18%"}, {"frequency_cm-1": 175, "symmetry": "B3g", "kinetic_energy_and_motion": "Mn 67%, Zr 22%"}, {"frequency_cm-1": 185, "symmetry": "B3g", "kinetic_energy_and_motion": "Zr 77%, Mn 20%"}, {"frequency_cm-1": 188, "symmetry": "B2g", "kinetic_energy_and_motion": "Zr 89%"}, {"frequency_cm-1": 189, "symmetry": "B1g", "kinetic_energy_and_motion": "Mn 81%, Zr 17%"}, {"frequency_cm-1": 192, "symmetry": "B2g", "kinetic_energy_and_motion": "Zr 68%, Mn 22%"}, {"frequency_cm-1": 193, "symmetry": "B2g", "kinetic_energy_and_motion": "Mn 67%, Zr 25%"}, {"frequency_cm-1": 200, "symmetry": "Ag", "kinetic_energy_and_motion": "Zr 60%, Mn 36%"}, {"frequency_cm-1": 217, "symmetry": "Ag", "kinetic_energy_and_motion": "Mn 82%"}, {"frequency_cm-1": 232, "symmetry": "B2g", "kinetic_energy_and_motion": "Mn 89%"}, {"frequency_cm-1": 294, "symmetry": "B2g", "kinetic_energy_and_motion": "Si 89%; stretches Mn–Si"}, {"frequency_cm-1": 332, "symmetry": "Ag", "kinetic_energy_and_motion": "Si 73%, Mn 19%; stretches Mn–Si"}, {"frequency_cm-1": 341, "symmetry": "B2g", "kinetic_energy_and_motion": "Si 87%; stretches Mn–Si"}, {"frequency_cm-1": 350, "symmetry": "Ag", "kinetic_energy_and_motion": "Si 81%; stretches Mn–Si"}, {"frequency_cm-1": 371, "symmetry": "B3g", "kinetic_energy_and_motion": "Si 87%; stretches Mn–Si"}, {"frequency_cm-1": 379, "symmetry": "B1g", "kinetic_energy_and_motion": "Si 85%; stretches Mn–Si"}], "optical_modes_by_where_symmetry_allows_them": {"Raman": "6Ag + 3B1g + 6B2g + 3B3g", "infrared": "5B1u + 2B2u + 5B3u", "neither Raman nor infrared": "3Au"}}, "structure": {"cell": {"a": 6.556, "b": 3.859, "c": 7.702}, "sites": [["Zr", "4c", 0.0228, 0.25, 0.1773], ["Mn", "4c", 0.1459, 0.25, 0.5613], ["Si", "4c", 0.2712, 0.25, 0.8741]], "relaxed_in": "r²SCAN", "starting_structure": "a calculated one from the Materials Project"}, "ground_state": {"method": "r²SCAN", "program": "dft", "energy_above_hull_meV_per_atom": 0, "magnetic_order": "antiferromagnetic"}, "notes_on_the_results": {"notes": ["In r²SCAN the crystal has no gap, so any laser would be in resonance.", "A separate calculation of its harmonic spectrum, by frozen waves, found no imaginary mode at its own wavevectors.", "The remaining notes are on the crystal's structure and ground state.", "Only estimates put some other structures of this formula higher, so one may still be lower. They rest partly on a stored DFT result in the DFT code's r²SCAN+rVV10, shifted by a fit to the scale of the DFT code's r²SCAN, and partly on a structure that a learned potential relaxed, and DFT didn't."]}, "run_times": {"this_property": ["r²SCAN finite-difference Γ-point phonons with their ground state (12 atoms, 480 k-points, spin-polarised): 24 min on 16 vCPUs (AMD EPYC)."]}}